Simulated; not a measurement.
{"formula": "BaRuGa3", "space_group": "Pm-3m", "property": "Bader charges", "method": {"name": "r²SCAN, with Bader's analysis of the density", "program": "our DFT code", "known_error": "In our tests on over 100 crystals, our DFT code's and VASP's mean charges of an element differed by 0.01 e in the median, and by about 0.3 e at most, in perchlorates, where our DFT code's match a calculation with all the electrons."}, "notes": ["A Bader charge is not an oxidation state: in a salt it's usually smaller, and in an alloy it also counts how the atoms share the space.", "Our own script averages the atoms' charges, and gives any maximum of the density on a bond between two like atoms of a non-metal or metalloid to those atoms.", "Electrons between the atoms, as in an electride, count as an atom's unless the density has a maximum there."], "structure": {"cell": {"a": 4.833}, "sites": [["Ba", "1a", 0, 0, 0], ["Ru", "1b", 0.5, 0.5, 0.5], ["Ga", "3c", 0, 0.5, 0.5]], "relaxed_in": "r²SCAN", "starting_structure": "a calculated one from the Alexandria database"}, "values": {"mean_charges_e": {"Ba": 1.1, "Ru": -1.04, "Ga": -0.02}, "mean_basin_volumes_Å3": {"Ba": 27.3, "Ru": 21.9, "Ga": 21.2}}, "ground_state": {"method": "r²SCAN", "program": "our DFT code", "energy_above_hull_meV_per_atom": 0, "magnetic_order": "none"}, "run_times": {"this_property": ["Our DFT code, r²SCAN single point with Bader charges (5 atoms, 864 k-points): 12 s on 4 vCPUs (AMD EPYC)."]}}